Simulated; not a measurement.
{"formula": "LaV2Al20", "space_group": "Fd-3m", "property": "formation and cohesive energy", "units": {"formation energy": "eV per atom", "cohesive energy": "eV per atom"}, "notes": ["The measured volume is a single paper's, mostly at room temperature, and other papers' can differ from it by 1 or 2%.", "These energies are for 0 K, without zero-point motion, and without spin–orbit coupling unless their method names it.", "The starting structure is a measured one from the Crystallography Open Database, with 46 atoms in the primitive cell.", "Each ground state has the lowest of a few collinear magnetic orders, which needn't be the real crystal's.", "A method without structure_from relaxed the crystal itself. Its time sums all of its runs on this crystal, with any search of magnetic orders. A method with structure_from starts from that ground state, whose runs its time leaves out, and so does one with relaxed_again_from, which then relaxes the crystal by its own method. Runs on elements and free atoms, which many crystals share, are mostly left out too. Machines differ, so like runs' times can differ severalfold. K-points are counted before symmetry."], "calculated": {"the local density approximation": [{"method": "LDA", "program": "our DFT code", "notes": ["Its PAW files were made for PBE, and in tests two programs' LDA formation energies typically differed by 0.01 eV per atom, and by 0.02 in oxides."], "values": {"formation energy": -0.222}, "volume_above_measured_percent": -5.2, "magnetic_order": "none", "vCPU_hours": 0.46, "longest_run": "Our DFT code, LDA single point (92 atoms, 32 k-points, spin-polarised, light settings): 24 s on 16 vCPUs (AMD EPYC)"}], "GGAs": [{"method": "AM05", "program": "VASP 6.6.1", "values": {"formation energy": -0.214}, "volume_above_measured_percent": -3.1, "magnetic_order": "none"}, {"method": "BLYP", "program": "our DFT code", "values": {"formation energy": -0.225}, "volume_above_measured_percent": 3.8, "magnetic_order": "none", "vCPU_hours": 0.5, "longest_run": "Our DFT code, BLYP single point (92 atoms, 32 k-points, spin-polarised, light settings): 26 s on 16 vCPUs (AMD EPYC)"}, {"method": "PBE", "program": "our DFT code", "values": {"formation energy": -0.212}, "volume_above_measured_percent": -0.6, "magnetic_order": "none", "vCPU_hours": 0.62, "longest_run": "Our DFT code, PBE single point (92 atoms, 32 k-points, spin-polarised, light settings): 38 s on 16 vCPUs (Intel Xeon)"}, {"method": "PBEsol", "program": "our DFT code", "values": {"formation energy": -0.214}, "volume_above_measured_percent": -2.8, "magnetic_order": "none", "vCPU_hours": 0.47, "longest_run": "Our DFT code, PBEsol single point (92 atoms, 32 k-points, spin-polarised, light settings): 21 s on 16 vCPUs (AMD EPYC)"}, {"method": "revPBE", "program": "our DFT code", "values": {"formation energy": -0.209}, "volume_above_measured_percent": 1.0, "magnetic_order": "none", "vCPU_hours": 0.5, "longest_run": "Our DFT code, revPBE single point with band energies (46 atoms, 4×4×4 k-mesh, bands at 32 k-points): 30 s on 16 vCPUs (Intel Xeon)"}, {"method": "RPBE", "program": "our DFT code", "values": {"formation energy": -0.208}, "volume_above_measured_percent": 1.4, "magnetic_order": "none", "vCPU_hours": 0.39, "longest_run": "Our DFT code, RPBE single point (92 atoms, 32 k-points, spin-polarised, light settings): 23 s on 16 vCPUs (AMD EPYC)"}], "GGAs with dispersion forces": [{"method": "BEEF-vdW", "program": "VASP 6.6.1", "values": {"formation energy": -0.218}, "volume_above_measured_percent": -1.2, "magnetic_order": "none"}, {"method": "optB86b-vdW", "program": "VASP 6.6.1", "values": {"formation energy": -0.222}, "volume_above_measured_percent": -1.3, "magnetic_order": "none"}, {"method": "optB88-vdW", "program": "VASP 6.6.1", "values": {"formation energy": -0.229}, "volume_above_measured_percent": -0.2, "magnetic_order": "none"}, {"method": "PBE+D3", "program": "our DFT code", "values": {"formation energy": -0.209}, "volume_above_measured_percent": -4.5, "magnetic_order": "none", "vCPU_hours": 0.59, "longest_run": "Our DFT code, PBE+D3 single point (46 atoms, 4×4×4 k-mesh, spin-polarised, light settings): 31 s on 16 vCPUs (Intel Xeon)"}, {"method": "rev-vdW-DF2", "program": "VASP 6.6.1", "values": {"formation energy": -0.223}, "volume_above_measured_percent": -1.1, "magnetic_order": "none"}, {"method": "revPBE+D3", "program": "our DFT code", "values": {"formation energy": -0.202}, "volume_above_measured_percent": -6.4, "magnetic_order": "none", "vCPU_hours": 0.52, "longest_run": "Our DFT code, revPBE+D3 single point (92 atoms, 32 k-points, spin-polarised, light settings): 34 s on 16 vCPUs (AMD EPYC)"}, {"method": "rVV10", "program": "VASP 6.6.1", "values": {"formation energy": -0.207}, "volume_above_measured_percent": -0.7, "magnetic_order": "none"}, {"method": "vdW-DF-cx", "program": "VASP 6.6.1", "values": {"formation energy": -0.219}, "volume_above_measured_percent": -1.8, "magnetic_order": "none"}, {"method": "vdW-DF2", "program": "VASP 6.6.1", "values": {"formation energy": -0.219}, "volume_above_measured_percent": 3.2, "magnetic_order": "none"}, {"method": "vdW-DF3-opt2", "program": "VASP 6.6.1", "values": {"formation energy": -0.223}, "volume_above_measured_percent": -1.6, "magnetic_order": "none"}], "meta-GGAs": [{"method": "LAK", "program": "VASP 6.6.1", "values": {"formation energy": -0.207}, "volume_above_measured_percent": -2.1, "magnetic_order": "none", "notes_on_the_results": {"notes": ["Its formation energy is from double hcp La (space group P6_3/mmc, antiferromagnetic in LAK, unlike the real metal), bcc V (space group Im-3m, antiferromagnetic in LAK, unlike the real metal) and fcc Al (space group Fm-3m)."]}}, {"method": "MS2", "program": "VASP 6.6.1", "values": {"formation energy": -0.228}, "volume_above_measured_percent": -2.8, "magnetic_order": "none"}, {"method": "revTPSS", "program": "VASP 6.6.1", "notes": ["In our tests this functional took one or more elements, which it isn't run on, to energies that seem too low by over 0.1 eV per atom. A compound could do the same."], "values": {"formation energy": -0.215}, "volume_above_measured_percent": -2.8, "magnetic_order": "none"}, {"method": "r²SCAN", "program": "our DFT code", "values": {"formation energy": -0.222, "cohesive energy": 3.92}, "volume_above_measured_percent": -2.7, "magnetic_order": "none", "vCPU_hours": 0.55, "longest_run": "Our DFT code, r²SCAN single point (92 atoms, 32 k-points, spin-polarised, light settings): 38 s on 16 vCPUs (AMD EPYC)"}, {"method": "r²SCAN", "program": "VASP 6.6.1", "values": {"formation energy": -0.223, "cohesive energy": 3.93}, "volume_above_measured_percent": -3.0, "magnetic_order": "none"}, {"method": "r²SCAN+D3", "program": "our DFT code", "values": {"formation energy": -0.219}, "volume_above_measured_percent": -4.4, "magnetic_order": "none", "vCPU_hours": 0.59, "longest_run": "Our DFT code, r²SCAN+D3 single point (92 atoms, 32 k-points, spin-polarised, light settings): 41 s on 16 vCPUs (AMD EPYC)"}, {"method": "r²SCAN+D4", "program": "our DFT code", "values": {"formation energy": -0.222}, "volume_above_measured_percent": -3.8, "magnetic_order": "none", "vCPU_hours": 0.79, "longest_run": "Our DFT code, r²SCAN+D4 single point (92 atoms, 32 k-points, spin-polarised, light settings): 61 s on 16 vCPUs (AMD EPYC)"}, {"method": "r²SCAN+rVV10", "program": "our DFT code", "values": {"formation energy": -0.22, "cohesive energy": 4.09}, "volume_above_measured_percent": -3.2, "magnetic_order": "none", "vCPU_hours": 0.84, "longest_run": "Our DFT code, r²SCAN+rVV10 single point (46 atoms, 4×4×4 k-mesh, spin-polarised, light settings): 49 s on 16 vCPUs (Intel Xeon)"}], "hybrid functionals": [{"method": "B3LYP", "program": "our DFT code", "values": {}, "volume_above_measured_percent": 0.7, "magnetic_order": "ferromagnetic, too faint to trust", "vCPU_hours": 17, "longest_run": "Our DFT code, B3LYP single point (46 atoms, 16 k-points, spin-polarised): 18 min on 16 vCPUs (AMD EPYC)"}, {"method": "HSE06", "program": "our DFT code", "values": {"formation energy": -0.248}, "volume_above_measured_percent": -2.2, "magnetic_order": "none", "vCPU_hours": 13, "longest_run": "Our DFT code, HSE06 relaxation (46 atoms, 16 k-points, spin-polarised, 3 steps): 24 min on 16 vCPUs (Intel Xeon)", "notes_on_the_results": {"notes": ["Its formation energy is from double hcp La (space group P6_3/mmc), bcc V (space group Im-3m, ferromagnetic in the lowest state that our search found in HSE06, unlike the real metal; the moments lower it by about 35 meV per atom) and fcc Al (space group Fm-3m)."]}}, {"method": "HSE06+D3", "program": "our DFT code", "values": {"formation energy": -0.247}, "volume_above_measured_percent": -7.1, "magnetic_order": "none", "vCPU_hours": 20, "longest_run": "Our DFT code, HSE06+D3 relaxation (46 atoms, 16 k-points, spin-polarised, 5 steps): 23 min on 16 vCPUs (AMD EPYC)", "notes_on_the_results": {"notes": ["Its formation energy is from double hcp La (space group P6_3/mmc), bcc V (space group Im-3m, ferromagnetic in the lowest state that our search found in HSE06+D3, unlike the real metal; the moments lower it by about 35 meV per atom) and fcc Al (space group Fm-3m)."]}}, {"method": "HSEsol", "program": "our DFT code", "values": {"formation energy": -0.252}, "volume_above_measured_percent": -3.8, "magnetic_order": "none", "vCPU_hours": 9.9, "longest_run": "Our DFT code, HSEsol single point (46 atoms, 16 k-points, spin-polarised): 21 min on 16 vCPUs (AMD EPYC)", "notes_on_the_results": {"notes": ["Its formation energy is from double hcp La (space group P6_3/mmc), bcc V (space group Im-3m, ferromagnetic in the lowest state that our search found in HSEsol, unlike the real metal) and fcc Al (space group Fm-3m)."]}}, {"method": "PBE0", "program": "our DFT code", "values": {}, "volume_above_measured_percent": -2.7, "magnetic_order": "ferromagnetic, too faint to trust", "vCPU_hours": 12, "longest_run": "Our DFT code, PBE0 single point (46 atoms, 16 k-points, spin-polarised): 17 min on 16 vCPUs (Intel Xeon)"}, {"method": "r²SCAN0", "program": "our DFT code", "values": {}, "volume_above_measured_percent": -3.7, "magnetic_order": "ferromagnetic, too faint to trust", "vCPU_hours": 19, "longest_run": "Our DFT code, r²SCAN0 relaxation (46 atoms, 16 k-points, spin-polarised, 4 steps): 34 min on 16 vCPUs (Intel Xeon)"}, {"method": "r²SCANh", "program": "our DFT code", "values": {}, "volume_above_measured_percent": -3.2, "magnetic_order": "ferromagnetic, too faint to trust", "vCPU_hours": 11, "longest_run": "Our DFT code, r²SCANh single point (46 atoms, 16 k-points, spin-polarised): 13 min on 16 vCPUs (AMD EPYC)"}]}, "without_a_value": [{"methods": ["PBE+U in our DFT code"], "why": "Our set-up doesn't run it: PBE+U's Hubbard U and elements' energies were fitted to oxides, and don't hold in an alloy."}, {"methods": ["SCAN in VASP"], "why": "It gave no result. The electrons settled in another state when the bands were calculated."}, {"methods": ["OFR2 in VASP"], "why": "Our set-up doesn't run it."}]}